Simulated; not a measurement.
{"formula": "GdNiGe", "space_group": "Pnma", "property": "Mössbauer parameters", "of": {"nucleus": "155Gd"}, "method": {"name": "r²SCAN", "program": "dft", "known_error": "In our tests its isomer shifts missed 17 measured ones by 0.02 mm/s on average, of a range of 0.7."}, "notes": ["The parameters are for atoms at rest. Velocities are for the γ ray of 86.5 keV. The coupling is eQVzz, for the ground level's tabulated quadrupole moment Q of +1270 mb (Stone, IAEA, INDC(NDS)-0833, 2021).", "The isomer shift is against a source in SmPd₃, from the density at the nucleus by a straight line that is fitted to the measured shifts of 17 sites. Thirteen of those sites are in closely related silicides, and none is in an oxide. In our tests on three metals, Vzz was 0.4 to 1.6 times the measured one.", "Spin–orbit coupling is left out, which can move the gradients at and beside Gd. In our tests it moved some heavy elements' by next to nothing, and Bi's in Bi₂Se₃ by over half.", "The gradients are those of the magnetic state, whose order, uneven filling of the orbitals or slight distortion can give a site a gradient or an asymmetry that the structure's symmetry forbids.", "The remaining notes are on the crystal's structure and ground state.", "r²SCAN can choose the wrong magnetic order in a metal."], "caution": "The crystal's structure or ground state is in some doubt; see the notes after the results.", "structure": {"cell": {"a": 7.025, "b": 4.244, "c": 7.247}, "sites": [["Gd", "4c", 0.0097, 0.25, 0.206], ["Ni", "4c", 0.3088, 0.25, 0.9178], ["Ge", "4c", 0.1954, 0.25, 0.5886]], "relaxed_in": "r²SCAN", "starting_structure": "a calculated one from the Open Quantum Materials Database"}, "values": {"sites": {"Gd": {"isomer_shift_mm_per_s": 0.4, "quadrupole_coupling_mm_per_s": 2.04, "Vzz_1e21_V_per_m2": 4.64, "asymmetry": 0.32, "Vzz_axis": "towards a neighbouring Ge"}}}, "ground_state": {"method": "r²SCAN", "program": "dft", "energy_above_hull_meV_per_atom": 0, "magnetic_order": "antiferromagnetic"}, "notes_on_the_results": {"notes": ["No hyperfine field is given, since in our tests at Eu and Gd its contact part was 3 to 8 times the whole measured field.", "The remaining notes are on the crystal's structure and ground state.", "Learned potentials relaxed some other structures of this formula and put them higher, and DFT didn't calculate them, so one may still be lower."]}, "run_times": {"this_property": ["r²SCAN single point with electric field gradients, 2 runs (24 atoms, spin-polarised): 2.5 min (216 k-points) and 5.2 min (504 k-points) on 16 vCPUs (AMD EPYC)."]}}